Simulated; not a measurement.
{"title": "Infrared bands before and after a step. Dissociative adsorption, on bare Si(100), with buckled dimers (p(2×2)): MoO₂Cl₂ dissociates at its bond to Cl", "sort": "dissociative adsorption", "process": "Steps of this sort occur in chemical vapour and atomic layer deposition. These molecules and this surface are one of many combinations that were calculated for comparison, and need not be a working process.", "equation": "MoO₂Cl₂ → MoO₂Cl* + Cl*", "notation": "A star marks what is bound to the surface.", "surface": "bare Si(100), with buckled dimers (p(2×2))", "molecules": ["MoO₂Cl₂, dichlorodioxomolybdenum"], "series": [{"series": "on several surfaces: MoO₂Cl₂ dissociates at its bond to Cl", "what_changes": "the surface", "here": "bare Si(100), with buckled dimers (p(2×2))"}, {"series": "on bare Si(100), with buckled dimers (p(2×2)): a precursor of Mo dissociates at its bond to Cl", "what_changes": "the rest of the precursor", "here": "MoO₂Cl₂"}, {"series": "on bare Si(100), with buckled dimers (p(2×2)): MoO₂Cl₂ loses one Cl after another, the first as it arrives from the gas", "what_changes": "the number of ligands already lost", "here": 0}], "method": {"structures": "The slab was cut from the bulk crystal, with 7 atomic layers and an H-capped back. The lowest 2 layers and their H are held. The cell has r²SCAN+rVV10's own lattice constants. The p(2×2) buckling stands in for the real face's closely related c(4×2). A learned potential (or in a few steps a rule) proposed the step's product, and r²SCAN+rVV10 in our DFT code relaxed it and the surface before the step. Lower forms may exist. The periodic cell is 10.87 by 10.87 Å at 90°, with about 10 Å of vacuum along z. For this record each method relaxed all but the 32 held atoms again, in that same cell, by our quasi-Newton optimiser on VASP's forces, to 0.015 eV/Å unless a doubt says otherwise.", "dft": "Plane-wave PAW DFT in VASP 6.6.1, with a cutoff of 520 eV, a 2×2 mesh of k-points shifted from Γ by 0.5 and 0.5 of a step, Gaussian smearing of 0.01 eV, a dipole correction, and no spin unless a note says so. A value is r²SCAN+rVV10's unless it names another method.", "vibrations": "Each method's force constants are from central differences of its forces, at ±0.03 Å, or ±0.015 Å for an H on C, N, O, F or another H. Only the atoms whose positions are listed move: the added and the reacting groups, some other groups whose bond to H the step stretches, shortens or turns, and some of the atoms that hold them. The others are held in place, and atoms that a translation of the slab relates share their constants.", "bands": "A band gathers nearby modes with one assignment, and gives their summed intensity and their mean wavenumber, weighted by the intensities of r²SCAN+rVV10's modes. Another method's modes, and those with every moving H replaced by D, are matched by overlap, and left out where that is poor. Modes under 300 cm⁻¹ aren't given, nor the slab's own, nor most that are dark because like groups move out of phase. A band's coupling is the kinetic energy that the held neighbours would have as free masses, as a share of its own. It's stated from 4%, where the band is less sure, and the band is left out from 8%, or from 30% for a ligand's own motion. Some that are given still lie among the slab's own phonons, and would mix with them.", "assignments": "Our code makes the assignments, by each bond's share of the potential energy and the bends' kinetic energies. Shares are rough for bends, and for bonds in a ring or a bridge, so a name with a share under half is unsure too. “On” lists a group's bonded neighbours, and a dash says nothing of a bond's order. A force constant is the Cartesian one between the bond's two atoms, along the bond, and not a valence one.", "intensities": "An intensity is the usual double-harmonic one, per mole of cells, for only the named directions of the field. The normal one is from the slope of the whole cell's dipole, so it includes the slab's screening, and is that for a field in the vacuum. That slope is found from the forces in fields of ±0.1 V/Å. No in-plane one is given for a structure with spin, a gap under 0.5 eV or Born charges that failed our checks, where a band that looks weak may be strong for a field along the surface."}, "known_errors": ["Against 31 measured bands of groups on semiconductors, r²SCAN+rVV10's wavenumbers (with anharmonicity for stretches of H, and otherwise harmonic) are a median 0.6% off, or 12 cm⁻¹, with 12 too high. 30 are within 6%, and the worst is 7% off. Of 23 differences of 20 cm⁻¹ or more between like bands, 23 have the right sign, and their median error is 30%. That passed our marks, which were a median of 2.5%, nine in ten within 6%, four signs in five, and differences to 50%.", "Intensities weren't checked on surfaces. In 21 measured bands of 8 small gases, r²SCAN+rVV10's are a median 18% off, and lie between 0.7 and 1.6 times the measured ones, which are themselves unsure by 10 to 20%.", "On 10 structures, letting one more shell of atoms move moved the bands above 1200 cm⁻¹ by a median of under 0.1% (at most 0.9%), and moved or split the lower ones by a median 0.7% (at most 7.4%). The former's intensities of over 10 km/mol changed by a median of under 1% (at most 87%).", "On 10 structures, a cutoff of 800 eV with finer grids (or on a metal a finer k-mesh and semicore shells) moved the bands above 1200 cm⁻¹ by a median 0.4% (at most 0.9%), and moved or split the lower ones by a median 0.2% (at most 2.1%). The former's intensities of over 10 km/mol changed by a median 3% (at most 25%).", "Wavenumbers are unscaled, and are for this one structure at rest, with its periodic images moving in phase. Overtones, Fermi resonances, line widths, temperature, other conformers and sites, and coupling to groups that are held are all left out."], "after_the_step": {"moving_atoms": "MoSi₃O₂Cl₂", "modes_given": "5 of 24", "bands": [{"assignment": "Mo–O stretch of O on Mo", "at": "O74", "modes": 1, "harmonic_per_cm": {"r²SCAN+rVV10": 1026, "rev-vdW-DF2": 992, "PBEsol": 1007}, "normal_intensity_km_per_mol": {"r²SCAN+rVV10": 78, "rev-vdW-DF2": 68, "PBEsol": 70}, "bond_Å": {"r²SCAN+rVV10": 1.665, "rev-vdW-DF2": 1.678, "PBEsol": 1.67}, "force_constant_eV_per_Å2": 51.5}, {"assignment": "Si–O stretch of O on Mo and Si", "at": "O75", "modes": 1, "harmonic_per_cm": {"r²SCAN+rVV10": 780, "rev-vdW-DF2": 730, "PBEsol": 748}, "normal_intensity_km_per_mol": {"r²SCAN+rVV10": 24, "rev-vdW-DF2": 16, "PBEsol": 13}, "bond_Å": {"r²SCAN+rVV10": 1.676, "rev-vdW-DF2": 1.698, "PBEsol": 1.689}, "force_constant_eV_per_Å2": 18.5}, {"assignment": "Mo–O stretch of O on Mo and Si", "at": "O75", "modes": 1, "harmonic_per_cm": {"r²SCAN+rVV10": 598, "rev-vdW-DF2": 585, "PBEsol": 609}, "normal_intensity_km_per_mol": {"r²SCAN+rVV10": 0.3, "rev-vdW-DF2": 0.5, "PBEsol": 0.4}, "bond_Å": {"r²SCAN+rVV10": 1.912, "rev-vdW-DF2": 1.914, "PBEsol": 1.903}, "force_constant_eV_per_Å2": 16.9}, {"assignment": "Si–Cl stretch of Cl on Si", "at": "Cl76", "modes": 1, "harmonic_per_cm": {"r²SCAN+rVV10": 533, "rev-vdW-DF2": 508, "PBEsol": 523}, "normal_intensity_km_per_mol": {"r²SCAN+rVV10": 13, "rev-vdW-DF2": 11, "PBEsol": 12}, "bond_Å": {"r²SCAN+rVV10": 2.071, "rev-vdW-DF2": 2.091, "PBEsol": 2.077}, "force_constant_eV_per_Å2": 13.9}, {"assignment": "Mo–Cl stretch of Cl on Mo", "at": "Cl77", "share_percent": 49, "mixed_with": "motion of the slab's own bonds (38%)", "coupling_percent": 13, "modes": 1, "harmonic_per_cm": {"r²SCAN+rVV10": 388, "rev-vdW-DF2": 375, "PBEsol": 381}, "normal_intensity_km_per_mol": {"r²SCAN+rVV10": 0.8, "rev-vdW-DF2": 0.6, "PBEsol": 0.1}, "bond_Å": {"r²SCAN+rVV10": 2.288, "rev-vdW-DF2": 2.295, "PBEsol": 2.271}, "force_constant_eV_per_Å2": 13.1}], "agreement": "rev-vdW-DF2's wavenumbers lie a mean 4.0% below r²SCAN+rVV10's, and it agrees on the order of 3 of 3 pairs of bands 20 to 200 cm⁻¹ apart. PBEsol's wavenumbers lie a mean 1.6% below r²SCAN+rVV10's, and it agrees on the order of 3 of 3 pairs of bands 20 to 200 cm⁻¹ apart.", "positions_Å": "Si49 3.26 5.00 13.66; Si50 5.92 7.55 13.71; Si53 7.68 5.90 13.65; Mo73 4.31 7.22 15.59; O74 5.30 7.12 16.93; O75 3.23 5.70 15.19; Cl76 8.18 5.32 15.57; Cl77 3.34 9.28 15.40"}, "difference_spectrum": {"about": "r²SCAN+rVV10's harmonic spectrum of the moving groups alone, after the step less before, for a field along the normal, with Gaussian lines 20 cm⁻¹ wide at half height. These are its largest peaks above 950 cm⁻¹ that come from the bands given, each as the km/mol of one line of the same height. A band that only shifts makes a loss beside a gain, though one of the two can be too low or too weak to be listed. Gases aren't included. Nor are any groups that were held, whose intensities can change by as much or more, as an adsorbate screens or turns them.", "peaks": [{"per_cm": 1026, "gain": 78, "mostly": "Mo–O stretch of O on Mo"}]}, "notes": ["The runs after the step had spin. They started from the moments of our DFT code's search for the lowest electronic state, and r²SCAN+rVV10's held the total moment at 0 μB. No other state was tried in VASP.", "No bands were calculated before the step, where the reacting site has only bare atoms.", "Each run's warm-up is at the atoms' fixed density, where VASP warns that the stress and forces aren't correct. Those forces aren't used."], "run_times": ["r²SCAN+rVV10 relaxation in VASP, after a rough warm-up in PBEsol (77 atoms): 2,531 s on 32 vCPUs (Intel Xeon).", "r²SCAN+rVV10 force constants and dipole derivatives by finite differences in VASP, after a rough warm-up in PBEsol, 2 runs (77 atoms): 9,408 to 9,939 s each on 32 vCPUs (AMD EPYC).", "r²SCAN+rVV10 forces in two fields along the normal in VASP, after a rough warm-up in PBEsol (77 atoms): 1,816 s on 32 vCPUs (Intel Xeon).", "rev-vdW-DF2 relaxation in VASP, after a rough warm-up in PBEsol (77 atoms): 1,655 s on 16 vCPUs (AMD EPYC).", "rev-vdW-DF2 force constants and dipole derivatives by finite differences in VASP, after a rough warm-up in PBEsol (77 atoms): 15,562 s on 16 vCPUs (AMD EPYC).", "rev-vdW-DF2 forces in two fields along the normal in VASP, after a rough warm-up in PBEsol (77 atoms): 2,234 s on 16 vCPUs (AMD EPYC).", "PBEsol relaxation in VASP, after a rough warm-up in PBEsol (77 atoms): 1,521 s on 16 vCPUs (AMD EPYC).", "PBEsol force constants and dipole derivatives by finite differences in VASP, after a rough warm-up in PBEsol (77 atoms): 16,013 s on 16 vCPUs (AMD EPYC).", "PBEsol forces in two fields along the normal in VASP, after a rough warm-up in PBEsol (77 atoms): 1,281 s on 16 vCPUs (AMD EPYC)."]}